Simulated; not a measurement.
{"fragment": "SiH2I2", "formula": "SiH2I2", "covered_by": "O*, 15 in the cell, or 12.1 a nm²", "face": "tetragonal MoSi₂(112)", "about": "Part of a network of reactions for the thermal atomic layer deposition of MoSi2 on itself. The slab was cut from the crystal at rev-vdW-DF2's lattice (a = 3.215, c = 7.867 Å), and is 8.3 Å thick, with its lowest 57% of atoms held and Si outermost. In rev-vdW-DF2 it had the lowest surface energy of 19 endings of 9 low-index faces that aren't polar, each in its smallest cell, at chemical potentials midway between those of the film's equilibria with its two neighbouring solids. In rev-vdW-DF2's tests of this slab with Cl, CO and an adatom, a finer k-mesh than the energies' moved an energy of adsorption by up to 0.02 eV (1.8%), a wider cell (where the site was the same) by 0.03 eV (2.3%), and more held layers by 0.09 eV (7.4%), where the percentages are of those energies' mean size. Its outer atoms shift off their symmetric places, in patterns that lie within 0.02 eV a cell of one another. The film is taken to be this form of the crystal, though it may grow in another, or be amorphous.", "method": "Plane-wave PAW DFT in our DFT code. rev-vdW-DF2 made the structures and vibrations, from starts that learned potentials proposed, and r²SCAN+rVV10, optB88-vdW and RPBE are single points on those structures. optB88-vdW is close kin to rev-vdW-DF2, so their agreement shows little. RPBE has no dispersion, so it binds large fragments too weakly, to the slab and to each other. A star marks what is adsorbed. Energies are electronic, with no zero-point energy unless they say so. PET-MAD ran with D3 dispersion. The slab is Mo24Si60, with its lowest 48 atoms held, in a cell of 1.24 nm² by 27.5 Å, with a dipole correction. Its k-mesh is 2×2 shifted for structures and 3×3 for energies, which are extrapolated from a Gaussian smearing of 0.2 eV. Each energy had a search for lower electronic states. rev-vdW-DF2's also tested for a magnet, and the other methods have spin only where it found one. In a bond or a structure the slab's atoms are marked (s) and the layer's (l), and z is from the slab's highest atom under the layer alone. Atoms count as bonded within 1.22 times the sum of their covalent radii plus 0.1 Å, and hollows of different stacking aren't told apart. Wavenumbers are with the slab held still, so by the reduced mass the stretch of a bond to one of its atoms is too low, by up to about half where that atom is much the lighter. The layer is held still too, so the stretch of a heavy atom's bond to one of its light atoms can be several times too low. The layer's copies are spectators, and whatever the equation names is added to them. Every structure has that same count, which stay whole on the slab but are arranged anew, and its energy is taken against the layer alone, as its own search arranged it, which needn't be the lowest way. What is added can squeeze the spectators into the rest of a small cell, which can cost more than on a wide face at this coverage. Only a metal atom that is added, bare or in a complex, may bond to spectators, and not if one of its ligands is their like. Any other bond to one counts as another species, and so as another step. Whether such a layer would form, or last at a process's temperature, isn't tested here.", "the_layer_alone_in_rev-vdW-DF2": {"copies_by_their_bonds": {"O to 2 Si": 9, "O to 1 Mo and 2 Si": 6}, "it_rebuilds_the_face": "It moves atoms of the slab by up to about 1.5 Å."}, "known_errors": ["Against 9 binding energies of H, O and small molecules on Ru, Rh and Ir, derived from measurements, the mean absolute error was 0.33 eV (29% of the mean size) in rev-vdW-DF2, 0.49 (43%) in r²SCAN+rVV10, 0.33 (29%) in optB88-vdW and 0.29 (25%) in RPBE. In rev-vdW-DF2, all of them were too strong. RPBE's error is mostly that of NH₃ and two alkanes, which it binds too weakly or not at all. In rev-vdW-DF2, 7 differences between them of over 0.2 eV (0.61 on average) were 25% off, and 100% had the right sign. So rev-vdW-DF2 missed our pass mark (0.2 eV and 25%, with differences under 50% off and 85% right in sign). Trends between faces are barely tested. No measured case had a halogen, a precursor or a large ligand, or was on Mo or a compound.", "That check is of clean faces. Among spectators only two values were checked, water's binding among O on Ru and CO's barrier to burning among O on Rh (with 0.44 of a layer, against the measured 0.5), and the mean absolute error was 0.18 eV (20% of the mean size) in rev-vdW-DF2, 0.33 (37%) in r²SCAN+rVV10, 0.18 (21%) in optB88-vdW and 0.27 (30%) in RPBE. These are too few for a pass.", "A lower arrangement may exist. A fragment that is no step's reactant has seldom had such a start.", "Of 161 random states and tops on covered faces, a search twice as long from another seed found one lower by over 0.1 eV for 29 (18%), by 1.12 eV at most, and only a higher one for 25. It found one for 1 of the 2 that had none.", "In 14 random cases with no spin in the narrower cells, VASP's r²SCAN+rVV10 gave the saddles' heights over their two ends within 0.008 eV of this program's on average (1.0% of their mean size), and 0.04 eV at worst."], "search": "The learned potential PET-MAD relaxed 56 starts, and then 32 changes to the lowest. The starts brought the free molecule down onto the layer or into a hole in it, or took its poses from the clean face, so a lower form may lie behind a barrier. Some were set aside, as one of the slab's atoms left its site (4 starts); it bonded to a spectator (1 start). Another learned potential relaxed the lowest again. DFT relaxed 6 of the proposed structures.", "reaction": "SiH2I2(g) → SiH2I2*", "its_energy_eV": {"covered": {"rev-vdW-DF2": -0.72, "r²SCAN+rVV10": -0.75, "optB88-vdW": -0.88, "RPBE": 0.22, "range": "1.10 eV, 171% of their mean size (0.16 eV without RPBE)", "signs": "differ, but only by RPBE's"}, "clean": {"rev-vdW-DF2": -0.64, "r²SCAN+rVV10": -0.65, "optB88-vdW": -0.71, "RPBE": 0.17}}, "rise_from_the_clean_face_eV": {"rev-vdW-DF2": -0.09, "r²SCAN+rVV10": -0.1, "optB88-vdW": -0.17, "RPBE": 0.05, "range": "0.22 eV, 215% of their mean size (0.08 eV without RPBE)", "signs": "differ, but only by RPBE's"}, "in_rev-vdW-DF2": {"bonded": "I to 1 Si", "bonded_on_the_clean_face": "no bond to the slab", "bonds_to_the_slab_Å": {"I1–Si(s)": [2.89]}, "own_bonds_Å": {"I1–Si2": 2.52, "Si2–H3": 1.48, "Si2–H4": 1.49, "Si2–I5": 2.42}, "bader_charge_e": 0.21, "bader_charges_e": {"I1": -0.38, "Si2": 2.27, "H3": -0.62, "H4": -0.6, "I5": -0.46}, "work_function_eV": {"the_layer_alone": 5.82, "with_it": 5.08}, "wavenumbers_cm-1": "17 21 34 39 67 78 98 290 375 479 638 744 888 2172 2202", "to_the_nearest_spectators_Å": ["H4–O(l) 2.68", "I1–O(l) 3.30", "I1–O(l) 3.36"], "structure_Å": "I1 0.00 0.00 2.80; Si2 1.36 -2.11 3.06; H3 2.37 -1.74 4.07; H4 1.94 -2.37 1.72; I5 0.01 -3.97 3.84; Si(s) -0.89 -0.87 0.19; O(l) 3.24 -1.13 -0.28; O(l) -0.73 -2.43 0.69; O(l) -2.48 -0.59 0.62"}, "notes": ["SiH2I2* is bound differently on the clean face (no bond to the slab), so the two faces' values are of unlike states."], "notes_on_the_results": {"doubts": ["SiH2I2*, with the layer, moves an atom of the slab by about 1.45 Å, so it doesn't simply lie on the face as that was cut."]}, "run_times": ["a search for a fragment's layers with the learned potential PET-MAD (105 atoms): 2,355 s on 16 vCPUs (AMD EPYC).", "anneals by molecular dynamics, and relaxations with a learned potential, and not DFT (99 atoms): 109 s on one shared H100.", "relaxations with a learned potential, and not DFT, 2 runs (99 to 104 atoms): 1 to 2 s each on one shared H100.", "rev-vdW-DF2 relaxation of a slab in our DFT code, 11 runs (99 to 104 atoms): 56 to 541 s each on 16 vCPUs (AMD EPYC, Intel Xeon).", "rev-vdW-DF2 single point on a slab in our DFT code, with a search for lower electronic states, 4 runs (99 to 104 atoms): 34 to 480 s each on 16 vCPUs (AMD EPYC, Intel Xeon).", "a search for a fragment's poses with the learned potential PET-MAD (89 atoms): 543 s on 16 vCPUs (AMD EPYC).", "a search for a fragment's poses among spectators with the learned potential PET-MAD (104 atoms): 652 s on 16 vCPUs (Intel Xeon).", "r²SCAN+rVV10 single point on a slab in our DFT code, with a search for lower electronic states, 2 runs (99 to 104 atoms): 184 to 185 s each on 16 vCPUs (AMD EPYC).", "optB88-vdW single point on a slab in our DFT code, with a search for lower electronic states, 2 runs (99 to 104 atoms): 73 to 79 s each on 16 vCPUs (AMD EPYC).", "RPBE single point on a slab in our DFT code, with a search for lower electronic states, 2 runs (99 to 104 atoms): 44 to 50 s each on 16 vCPUs (AMD EPYC).", "rev-vdW-DF2 force constants of an adsorbate by finite differences in our DFT code (104 atoms): 1,522 s on 16 vCPUs (Intel Xeon)."]}